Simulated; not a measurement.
{"material": "amorphous SiO₂/largely crystalline HfO₂ with an oxide layer of 75% Ti and 25% V", "family": "dipole layers between amorphous silica and largely crystalline hafnia", "design": {"dopant": "V", "codopant": "Ti", "share": 75}, "added_cations_1e14_per_cm2": {"Ti": 5.44, "V": 1.81}, "method": "Learned potentials made this structure. NEP89 quenched the two films, and PET-MAD relaxed them, and then, with every mass set to 25 u, melted the middle of the stack at 5000 K, held it at 3200 K for 4.5 ps, cooled it to 1400 K in 9 ps and then to 100 K, and relaxed it. r²SCAN at 500 eV (PAW, Γ point, dipole correction) then relaxed it for up to 12 steps, towards 0.12 eV/Å. Atoms tagged 0 stayed where the potentials put them, and those tagged 2 moved as one body. The undoped stacks' and crystalline oxides' values were calculated beforehand in the DFT code, with the same PAW files. A threshold shift is the vacuum step of a blank, which is the same stack with a layer of HfO₂, less this stack's.", "check_against_measurements": "This method missed its check: for six elements, differences between mean shifts were 0.32 V off, where 0.25 was allowed and predicting no change gives 0.44. That supports a large change's direction, and not its size. The other quantities are unchecked. Measured with Ti alone, in other stacks: about +0.25 V for 1 nm of its oxide (Maeng et al., Applied Physics Letters 96, 082905, 2010). No measured shift was compared for V.", "limits": "There is no silicon channel, gate metal or fixed charge, and the layer was put at the interface by hand. The potentials have no explicit long-range electrostatics. PET-MAD's energies favour large dipoles more than r²SCAN's do, so it probably exaggerates differences between layers. The slab's free faces can set its gap. The melt's height is fixed by an assumed volume for each oxide, which the added thickness mostly repeats.", "note": "This is one small glass. Its step scatters from glass to glass by 0.6 to 1.2 V, depending on the layer, so only the mean of many is a prediction. A state's shares are as the DFT code divides it among the atoms, and another division would give other shares.", "zero_of_the_shifts": "The blank only adds HfO₂ to HfO₂, which should shift nothing, yet its vacuum step lies 0.26 ± 0.05 V from that of the stack with no layer, for an unknown cause. So the zero of these shifts is unsure by about that much, and those from the blank were mostly more negative than the measured ones. This layer's mean shift is negative from the blank and positive from the stack with no layer, so the calculation doesn't show which way it moves a threshold.", "threshold_shift_of_all_cells_V": {"mean": -0.18, "standard_error": 0.066, "cells": 126, "mean_from_the_stack_with_no_layer": 0.095}, "r2SCAN": {"vacuum_step_hafnia_less_silica_eV": -1.704, "slab_gap_eV": 2.353, "highest_filled_state_shares": {"Si": 0.01, "O": 0.94, "Hf": 0.02, "Ti": 0.03, "V": 0.0}, "lowest_empty_state_shares": {"Si": 0.0, "O": 0.22, "Hf": 0.03, "Ti": 0.0, "V": 0.75}, "threshold_shift_V": 0.224, "largest_force_left_eV_per_angstrom": 0.12, "dopants": {"Ti": {"effective_coordination_number": 4.23, "oxygen_bond_angstrom": 1.872, "share_of_its_oxygens_on_Si": 0.17, "share_of_its_oxygens_on_Hf": 0.61}, "V": {"effective_coordination_number": 3.86, "oxygen_bond_angstrom": 1.742, "share_of_its_oxygens_on_Si": 0.0, "share_of_its_oxygens_on_Hf": 0.67}}, "Si_O_Si_bridges": 45, "oxygens_on_one_Si": 6, "O_O_bonds": 0}, "structure_from_the_learned_potentials": {"cell_angstrom": [10.5, 10.5, 29.0], "elements": "Si O Si O O O O O O Si O O Si O O O Si O O O Si O O O Si O O O O O Si O Si Si Si Si Si Si O O O O O Si Si O O O Si O O Si O Si Si O O Si O Si O O O O Si O O O O O Si O O Hf O O O O O O O O Hf Hf O Hf O O Hf O O O O O O O O O Hf Hf Hf Hf Hf Hf Hf O Hf O O O O O Hf Hf Hf Hf O O O Hf O O O Hf O O O Hf O O O O O Hf Hf O O O O Hf O Hf O O O O O Ti O V O O O Ti O O V Ti O O O O O Ti O O Ti Ti O", "tags": "0010100110000100011111110000010100001110001101101101011001100100011011102112212211121121212121122212121112211112112122112222112222121221121212211111111111111111111111111", "positions_angstrom": [[4.132, 8.754, 5.865], [2.688, 8.373, 5.164], [7.955, 10.469, 12.516], [7.721, 10.191, 6.226], [8.364, 8.919, 12.105], [3.812, 10.216, 6.473], [1.936, 1.716, 5.984], [3.581, 3.278, 9.979], [6.078, 6.289, 9.55], [5.612, 3.394, 6.577], [0.353, 2.418, 8.073], [10.269, 0.332, 6.58], [8.254, 7.881, 8.401], [9.484, 2.986, 10.22], [8.756, 3.938, 7.836], [3.432, 5.638, 8.284], [9.342, 2.672, 8.667], [0.204, 2.644, 12.713], [9.537, 4.244, 14.778], [5.066, 1.464, 9.93], [5.019, 7.333, 10.276], [6.148, 3.936, 10.76], [5.953, 8.698, 13.506], [1.541, 6.503, 10.126], [0.407, 1.832, 6.535], [3.043, 1.366, 8.253], [9.001, 9.326, 8.384], [4.945, 4.82, 6.154], [0.233, 7.231, 5.485], [1.419, 8.954, 10.992], [9.237, 6.753, 5.923], [3.684, 7.842, 9.565], [8.638, 3.799, 6.209], [2.546, 6.866, 8.908], [3.883, 5.871, 6.728], [1.753, 7.31, 6.011], [1.094, 7.399, 11.422], [5.51, 9.427, 12.134], [2.466, 0.859, 10.917], [9.83, 2.774, 5.708], [2.514, 5.866, 5.833], [5.71, 3.415, 8.181], [8.443, 3.794, 12.434], [2.382, 9.979, 11.832], [7.04, 8.724, 6.007], [5.882, 8.588, 10.786], [1.854, 9.765, 13.388], [8.46, 1.379, 8.189], [5.218, 3.102, 9.7], [8.854, 1.081, 11.786], [4.424, 7.41, 6.753], [8.531, 7.447, 11.472], [5.634, 8.903, 5.203], [6.236, 5.527, 11.023], [9.357, 2.622, 11.792], [9.16, 6.843, 7.546], [8.917, 5.226, 5.496], [3.401, 1.631, 9.815], [8.309, 7.421, 9.903], [3.354, 1.25, 6.685], [6.888, 8.104, 7.529], [10.053, 7.004, 11.755], [7.098, 3.296, 5.912], [4.581, 2.198, 6.173], [8.854, 0.055, 7.339], [3.028, 7.83, 15.13], [3.933, 9.61, 12.019], [1.863, 7.658, 7.63], [7.497, 6.181, 11.958], [4.857, 6.267, 11.56], [1.855, 8.25, 14.111], [8.114, 7.74, 5.261], [9.159, 1.513, 23.782], [8.513, 0.561, 15.932], [0.14, 8.488, 20.006], [6.35, 1.51, 23.832], [9.16, 5.015, 23.78], [8.044, 8.613, 19.965], [1.42, 3.261, 22.021], [3.915, 8.511, 23.783], [5.32, 4.952, 20.015], [0.468, 10.221, 18.136], [4.284, 6.712, 16.253], [10.454, 10.26, 23.409], [8.13, 3.269, 18.408], [4.253, 3.225, 19.72], [3.91, 1.518, 23.778], [6.986, 1.804, 16.364], [7.788, 1.512, 22.31], [5.346, 8.293, 19.848], [3.951, 6.76, 21.824], [1.485, 5.286, 17.144], [9.166, 8.513, 23.783], [6.423, 0.25, 12.056], [2.929, 3.282, 18.156], [3.907, 5.015, 23.784], [6.349, 5.011, 23.834], [3.945, 3.268, 21.824], [6.845, 4.957, 18.55], [5.204, 6.762, 23.409], [6.866, 1.547, 18.508], [2.539, 5.013, 22.308], [9.505, 3.23, 19.767], [9.35, 6.92, 19.606], [4.074, 6.661, 19.683], [6.67, 3.262, 22.02], [10.457, 6.762, 23.405], [0.453, 3.118, 18.243], [5.664, 6.442, 14.78], [8.077, 1.478, 20.222], [2.982, 10.175, 18.322], [9.196, 3.26, 21.826], [1.583, 8.562, 18.538], [1.646, 1.347, 18.492], [7.787, 5.012, 22.309], [4.374, 10.177, 19.742], [9.199, 10.26, 21.825], [1.101, 5.012, 23.831], [10.418, 7.42, 17.695], [9.48, 10.284, 19.673], [1.1, 1.511, 23.836], [6.356, 8.513, 23.835], [6.674, 10.261, 22.017], [5.2, 3.262, 23.407], [8.146, 5.104, 20.182], [8.438, 8.917, 16.096], [6.675, 6.763, 22.023], [5.207, 10.26, 23.408], [1.423, 10.262, 22.021], [3.95, 10.258, 21.826], [4.382, 2.253, 15.458], [9.2, 6.763, 21.823], [2.003, 3.602, 14.803], [2.542, 8.513, 22.309], [2.536, 1.512, 22.31], [2.833, 1.552, 20.164], [2.722, 5.008, 20.014], [1.426, 6.764, 22.015], [3.018, 7.191, 17.963], [10.45, 3.26, 23.409], [8.488, 0.343, 17.987], [7.792, 8.512, 22.31], [1.107, 8.51, 23.832], [2.817, 8.424, 20.211], [6.597, 3.773, 14.241], [5.34, 1.499, 19.941], [5.61, 3.222, 18.112], [6.519, 8.258, 18.378], [0.111, 5.168, 19.58], [1.476, 4.545, 18.538], [5.42, 6.512, 18.1], [7.877, 6.827, 18.19], [6.002, 10.118, 18.4], [9.583, 7.568, 15.981], [4.204, 4.643, 16.216], [0.439, 8.131, 14.944], [3.07, 3.042, 16.068], [8.034, 4.791, 13.919], [10.098, 1.587, 15.443], [2.109, 1.694, 16.532], [5.833, 8.281, 16.505], [1.864, 7.198, 12.837], [0.113, 1.46, 19.982], [6.721, 7.821, 14.906], [8.352, 6.685, 14.742], [8.052, 0.088, 14.096], [0.292, 2.957, 14.506], [5.967, 3.49, 15.934], [7.019, 4.777, 16.541]]}, "structure_after_r2SCAN": {"cell_angstrom": [10.5, 10.5, 29.0], "elements": "Si O Si O O O O O O Si O O Si O O O Si O O O Si O O O Si O O O O O Si O Si Si Si Si Si Si O O O O O Si Si O O O Si O O Si O Si Si O O Si O Si O O O O Si O O O O O Si O O Hf O O O O O O O O Hf Hf O Hf O O Hf O O O O O O O O O Hf Hf Hf Hf Hf Hf Hf O Hf O O O O O Hf Hf Hf Hf O O O Hf O O O Hf O O O Hf O O O O O Hf Hf O O O O Hf O Hf O O O O O Ti O V O O O Ti O O V Ti O O O O O Ti O O Ti Ti O", "tags": "0010100110000100011111110000010100001110001101101101011001100100011011102112212211121121212121122212121112211112112122112222112222121221121212211111111111111111111111111", "positions_angstrom": [[4.132, 8.754, 5.865], [2.688, 8.373, 5.164], [7.967, 10.482, 12.384], [7.721, 10.191, 6.226], [8.368, 8.917, 12.047], [3.812, 10.216, 6.473], [1.936, 1.716, 5.984], [3.566, 3.32, 9.949], [6.07, 6.265, 9.532], [5.612, 3.394, 6.577], [0.353, 2.418, 8.073], [10.269, 0.332, 6.58], [8.254, 7.881, 8.401], [9.515, 3.028, 10.204], [8.756, 3.938, 7.836], [3.432, 5.638, 8.284], [9.342, 2.672, 8.667], [0.223, 2.617, 12.7], [9.554, 4.257, 14.734], [5.031, 1.486, 9.938], [5.023, 7.322, 10.253], [6.137, 3.93, 10.766], [5.922, 8.798, 13.412], [1.536, 6.505, 10.118], [0.407, 1.832, 6.535], [3.043, 1.366, 8.253], [9.001, 9.326, 8.384], [4.945, 4.82, 6.154], [0.233, 7.231, 5.485], [1.396, 8.979, 10.943], [9.237, 6.753, 5.923], [3.683, 7.835, 9.562], [8.638, 3.799, 6.209], [2.546, 6.866, 8.908], [3.883, 5.871, 6.728], [1.753, 7.31, 6.011], [1.088, 7.423, 11.389], [5.501, 9.492, 12.016], [2.407, 0.919, 10.877], [9.83, 2.774, 5.708], [2.514, 5.866, 5.833], [5.71, 3.415, 8.181], [8.474, 3.774, 12.411], [2.363, 10.027, 11.756], [7.04, 8.724, 6.007], [5.884, 8.592, 10.716], [1.866, 9.833, 13.318], [8.46, 1.379, 8.189], [5.202, 3.116, 9.694], [8.908, 1.068, 11.668], [4.424, 7.41, 6.753], [8.539, 7.43, 11.451], [5.634, 8.903, 5.203], [6.227, 5.52, 11.012], [9.393, 2.615, 11.759], [9.16, 6.843, 7.546], [8.917, 5.226, 5.496], [3.376, 1.678, 9.802], [8.31, 7.388, 9.889], [3.354, 1.25, 6.685], [6.888, 8.104, 7.529], [10.06, 7.005, 11.749], [7.098, 3.296, 5.912], [4.581, 2.198, 6.173], [8.854, 0.055, 7.339], [3.016, 7.937, 15.059], [3.926, 9.676, 11.889], [1.863, 7.658, 7.63], [7.501, 6.167, 11.937], [4.869, 6.284, 11.556], [1.85, 8.328, 14.033], [8.114, 7.74, 5.261], [9.116, 1.572, 23.594], [8.462, 0.601, 15.79], [0.1, 8.542, 19.83], [6.307, 1.57, 23.644], [9.117, 5.074, 23.592], [7.992, 8.673, 19.785], [1.377, 3.321, 21.832], [3.872, 8.571, 23.595], [5.276, 5.008, 19.835], [0.421, 10.268, 17.948], [4.271, 6.776, 16.11], [10.411, 10.319, 23.221], [8.087, 3.32, 18.234], [4.204, 3.284, 19.53], [3.867, 1.577, 23.59], [6.942, 1.852, 16.205], [7.744, 1.572, 22.121], [5.298, 8.359, 19.681], [3.908, 6.82, 21.635], [1.419, 5.351, 16.949], [9.123, 8.573, 23.594], [6.451, 0.283, 11.897], [2.888, 3.372, 17.956], [3.864, 5.075, 23.596], [6.306, 5.07, 23.645], [3.902, 3.328, 21.635], [6.804, 5.012, 18.366], [5.161, 6.821, 23.221], [6.817, 1.6, 18.345], [2.496, 5.072, 22.119], [9.469, 3.293, 19.578], [9.314, 6.97, 19.423], [4.033, 6.719, 19.512], [6.627, 3.322, 21.831], [10.414, 6.821, 23.216], [0.41, 3.186, 18.058], [5.628, 6.494, 14.615], [8.038, 1.534, 20.04], [2.934, 10.237, 18.119], [9.153, 3.32, 21.637], [1.542, 8.619, 18.358], [1.585, 1.402, 18.283], [7.744, 5.072, 22.12], [4.312, 10.248, 19.551], [9.156, 10.32, 21.637], [1.058, 5.072, 23.642], [10.37, 7.455, 17.543], [9.444, 10.337, 19.499], [1.057, 1.57, 23.648], [6.313, 8.573, 23.646], [6.63, 10.32, 21.829], [5.156, 3.322, 23.219], [8.108, 5.16, 19.993], [8.408, 8.946, 15.948], [6.632, 6.823, 21.834], [5.164, 10.32, 23.219], [1.38, 10.322, 21.832], [3.907, 10.318, 21.638], [4.357, 2.329, 15.289], [9.157, 6.823, 21.634], [2.018, 3.74, 14.626], [2.499, 8.573, 22.121], [2.493, 1.572, 22.122], [2.787, 1.608, 19.955], [2.671, 5.062, 19.831], [1.383, 6.823, 21.827], [2.971, 7.223, 17.808], [10.407, 3.32, 23.221], [8.42, 0.36, 17.833], [7.749, 8.572, 22.122], [1.064, 8.57, 23.644], [2.774, 8.499, 20.023], [6.555, 3.817, 14.076], [5.294, 1.559, 19.768], [5.565, 3.275, 17.938], [6.482, 8.327, 18.226], [0.071, 5.233, 19.396], [1.433, 4.612, 18.348], [5.388, 6.578, 17.94], [7.833, 6.884, 18.015], [5.931, 10.176, 18.218], [9.558, 7.607, 15.836], [4.187, 4.715, 16.072], [0.421, 8.204, 14.835], [3.051, 3.148, 15.889], [8.046, 4.805, 13.868], [10.06, 1.612, 15.402], [2.035, 1.813, 16.321], [5.812, 8.329, 16.343], [1.883, 7.25, 12.791], [0.074, 1.516, 19.783], [6.699, 7.859, 14.759], [8.334, 6.713, 14.614], [8.038, 0.156, 13.956], [0.314, 2.976, 14.482], [5.935, 3.521, 15.758], [6.998, 4.828, 16.356]]}, "run_times": ["melt and quench of 2 cells with the learned potential PET-MAD, 64 runs (169 atoms): 1,965 to 6,290 s each on 4 vCPUs (AMD EPYC, Intel Xeon).", "r²SCAN relaxation, 128 runs (169 atoms): 113 to 1,026 s each on 16 vCPUs (AMD EPYC, Intel Xeon).", "HSE06 single point, 4 runs (169 atoms): 698 to 1,092 s each on 16 vCPUs (AMD EPYC, Intel Xeon)."]}